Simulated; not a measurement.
{"formula": "Ba3AgZn", "space_group": "C2/m", "property": "plasma frequency and Fermi velocity", "method": {"name": "r²SCAN", "program": "The DFT code and BoltzTraP2 26.3.1", "known_error": "In our tests on 28 metals, its plasma frequencies missed the measured ones by 13% in the median and were mostly too high, most of all in the magnets Fe and FeSn, at 1.7 and 2.6 times the measured."}, "notes": ["BoltzTraP2 interpolated the bands from 348 irreducible k-points. The sums over the Fermi surface are at 300 K, without spin–orbit coupling. The plasma frequency is Drude's, unscreened. All electrons are taken to have one mean free path λ, which isn't calculated. Correlations that make electrons heavier are left out.", "These are the figures of the magnetic order that is given, and can change much with that order.", "The remaining notes are on the crystal's structure and ground state.", "r²SCAN can give a metal moments that are too large, or that the real one lacks, and can choose the wrong order."], "caution": "The crystal's structure or ground state is in some doubt; see the notes after the results.", "values": {"plasma_frequency_eV": 1.63, "rms_fermi_velocity_1e5_m_per_s": 2.26, "resistivity_times_mean_free_path_1e-16_ohm_m2": 46.8, "lowest_plasma_frequency_eV": 1.12, "highest_plasma_frequency_eV": 2.05, "resistivity_times_mean_free_path_along_best_axis_1e-16_ohm_m2": 32.5, "resistivity_times_mean_free_path_along_worst_axis_1e-16_ohm_m2": 85.9, "spin_polarisation_of_current_percent": -10}, "structure": {"cell": {"a": 19.394, "b": 4.532, "c": 10.204, "beta": 100.42}, "sites": [["Ba", "4i", 0.0599, 0, 0.3413], ["Ba", "4i", 0.2182, 0, 0.6942], ["Ba", "4i", 0.3998, 0, 0.0468], ["Ag", "4i", 0.4317, 0, 0.4036], ["Zn", "4i", 0.2307, 0, 0.0393]], "relaxed_in": "r²SCAN", "starting_structure": "a calculated one from the Alexandria database"}, "ground_state": {"method": "r²SCAN", "program": "dft", "energy_above_hull_meV_per_atom": 43, "magnetic_order": "ferrimagnetic", "kind_of_order_is_decided_in_this_method": false}, "notes_on_the_results": {"notes": ["The plasma frequency is 2.05 eV along b, 1.59 at 6° from the normal to the bc plane and 1.12 at 6° from c, with a root mean square of 1.63.", "The resistivity times λ is 32.5 × 10⁻¹⁶ Ω m² along b, 46.0 at 4° from the normal to the bc plane and 85.9 at 4° from c, with a harmonic mean of 46.8.", "The mean plasma frequency is 1.10 eV for the majority spin and 1.21 eV for the minority spin, which add in squares. In these sums the two spins have 0.48 and 0.40 states per eV and atom, with root-mean-square velocities of 2.05 and 2.48 × 10⁵ m/s. With one relaxation time, the current's spin polarisation is 10%, in favour of the minority spin.", "The remaining notes are on the crystal's structure and ground state.", "The magnetic order is undecided, since a rougher run with opposed spins, which are slight within the atomic spheres, ended near or below parallel spins and wasn't followed up.", "In its magnetic order, a distortion shifts atoms by up to 0.01 Å, which is averaged out in the structure that is given."]}, "run_times": {"this_property": ["r²SCAN single point with band energies, 5 runs (10 atoms, 240 k-points, spin-polarised): from 2.5 min (bands at 50 k-points) to 3.3 min (bands at 320 k-points) on 16 vCPUs (AMD EPYC), summing to 14 min.", "BoltzTraP2, band interpolation and Boltzmann transport, 3 runs (10 atoms, 15 bands): from 4 s (50 irreducible k-points) to 5 s (348 irreducible k-points) on 4 vCPUs (AMD EPYC), summing to 13 s.", "Together these used 3.8 vCPU-hours."]}}